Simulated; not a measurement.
{"formula": "Y3Al", "space_group": "Pm-3m", "property": "electron–phonon coupling and superconductivity", "method": {"name": "An attempt at harmonic phonons and their coupling to the electrons by linear response in r²SCAN, without spin–orbit coupling, and then at the isotropic Eliashberg equations, with an assumed μ* of 0.13, the conventional value (arXiv:cond-mat/9604124), which we take at the phonons' root mean square energy", "program": "dft", "known_error": "In our tests on 39 superconductors it gave 0.3 to 5.5 times the measured transition temperature, and typically 1.3 times, on 20 its λ was typically 1.5 times the value inferred from experiment, and a few metals that hardly superconduct, or don't, got transitions of up to 12 K."}, "notes": ["Spin fluctuations are left out, and if they are strong here they would lower the transition, or remove it.", "The remaining notes are on the crystal's structure and ground state.", "A real form can lie above another if it is made at high pressure or temperature. DFT can also misrank two forms, as r²SCAN puts rutile above anatase, and hcp Co above bcc."], "caution": "Some of these results are doubtful; see the notes after them.", "values": {"electron_phonon_coupling_lambda": null, "superconducting_temperature_K": null}, "structure": {"cell": {"a": 4.794}, "sites": [["Y", "3c", 0, 0.5, 0.5], ["Al", "1a", 0, 0, 0]], "relaxed_in": "r²SCAN", "starting_structure": "a calculated one from the Materials Project"}, "ground_state": {"method": "r²SCAN", "program": "dft", "energy_above_hull_meV_per_atom": 64, "magnetic_order": "ferromagnetic"}, "notes_on_the_results": {"notes": ["No value is given. The ground state has moments, which a run in PBEsol didn't keep, and this calculation is of the crystal without them.", "The run's numbers follow all the same. They may be far off.", "The DFT code relaxed the crystal again in r²SCAN, where its volume is 0.6% smaller. Linear response gave its harmonic phonons and their coupling to the electrons, on a mesh that stands for a supercell 14 Å wide. The electrons' smearing of 0.4 eV, with which the phonons were calculated, can hide a weak charge-density wave. For the sums over the Fermi surface, the phonons and their coupling were interpolated onto a much denser mesh.", "Coupling: λ = 0.76, with 1.17 states per eV per atom at r²SCAN's Fermi level. The phonons that couple have a logarithmic mean of 12.2 meV and a root mean square of 13.7 meV, so λ⟨ω²⟩ = 143 meV². That product goes inversely as the mass of the atoms that move, so it weighs light atoms most, and compares the strength of scattering only between crystals of like masses. The highest phonon is 25.0 meV.", "Phonons under 12.3 meV give half of λ. By wavevector, the 42% of the zone that couples most strongly gives half. The three lowest of the 12 branches give 31%. By the atoms that move, Y gives 0.71 and Al gives 0.04.", "Transition: the isotropic Eliashberg equations give 4.4 K with an assumed repulsion of μ* = 0.13 at the phonons' root mean square energy, 5.8 K with 0.10 and 3.2 K with 0.16. McMillan's formula gives 4.6 K, and Allen and Dynes's 4.8 K.", "The anisotropic equations, which let the gap vary over the Fermi surface as it can in a clean crystal, and follow the density of states away from the Fermi level, give 4.8 K. At a quarter of that temperature, the middle 90% of the states at the Fermi level have gaps of 0.54 to 0.87 meV, a spread of 45% of their mean.", "The coupling makes the electrons 1 + λ = 1.76 times as heavy, and with that their heat capacity over the temperature is γ = 19.42 mJ/(mol K²) per formula unit. The bands alone give a plasma energy of E = 3.8 eV and a Fermi speed of v = 0.36 × 10⁶ m/s, in the mean over directions. Without defects, the London penetration depth is then ħc√(1 + λ)/E = 69 nm. Mitrović's fit gives a superconducting gap of Δ = 0.693 meV for the isotropic transition, and so a coherence length of ħv/(πΔ(1 + λ)) = 61.9 nm.", "With an eighth of the points on the mesh for the Fermi surface, λ comes out within 1%, and the transition within 0.1 K. The full mesh's density of states is within 3% of the converged one. The phonons' own mesh wasn't refined. The phonons were calculated directly at none of the wavevectors that would double the primitive cell, so an instability there could be missed.", "The remaining notes are on the crystal's structure and ground state.", "Another structure of this formula, one from Alexandria in space group Immm, lies 30 meV per atom below the crystal.", "DFT often gives a metal weak moments that the real one lacks, so this one's may not be real."]}, "run_times": {"this_property": ["r²SCAN single point (4 atoms, 5×5×5 k-mesh): 4 s on 4 vCPUs (AMD EPYC).", "r²SCAN relaxation, 2 runs (4 atoms): 7 s (500 k-points, 4 steps) and 8 s (2,048 k-points, 2 steps) on 4 vCPUs (AMD EPYC).", "r²SCAN DFPT electron–phonon coupling with its ground state, Boltzmann resistivity and Eliashberg equations (4 atoms, 9×9×9 k-mesh, 3×3×3 q-mesh, 20×20×20 fine k- and q-mesh): 3.0 min on 16 vCPUs (AMD EPYC).", "Together these used 50 vCPU-minutes."]}}